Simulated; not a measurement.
{"formula": "Ti5Si3", "space_group": "P6_3/mcm", "property": "relaxed structure and ground state", "method": {"name": "PBEsol", "program": "VASP 6.6.1", "in_general": "The crystal is relaxed with density functional theory in VASP, a plane-wave PAW code, using PBEsol, a GGA functional, with spin. DFT starts from a learned potential's guess (PET-MAD or PET-OMat) where that lies near the starting structure, and from the starting structure too where the guess goes far. A few collinear magnetic orders are tried wherever a moment survives, and the relaxation keeps the starting symmetry unless such an order lowers it. All this is at 0 K, for perfectly ordered crystals, without zero-point energy, spin–orbit coupling, a Hubbard U or long-range dispersion forces. VASP gives the energies, forces and stresses, and our own optimiser moves the atoms and the cell, with the stress corrected for the finite cutoff."}, "values": {"volume_Å3_per_atom": 15.04, "density_g_per_cm3": 4.46, "formation_energy_eV_per_atom": -0.829, "band_gap_eV": 0.0, "magnetic_order": "none"}, "structure": {"cell": {"a": 7.406, "c": 5.067}, "sites": [["Ti", "4d", "1/3", "2/3", 0], ["Ti", "6g", 0.2496, 0, 0.25], ["Si", "6g", 0.6075, 0, 0.25]], "relaxed_in": "PBEsol", "starting_structure": "a measured one from the Crystallography Open Database", "before_relaxation": {"space_group": "P6_3/mcm", "cell": {"a": 7.465, "c": 5.162}, "sites": [["Ti", "4d", "1/3", "2/3", 0], ["Ti", "6g", 0.23, 0, 0.25], ["Si", "6g", 0.6, 0, 0.25]]}}, "measured": ["Measured at an unlisted temperature: a = 7.465 Å and c = 5.162 Å (Journal of Metals 3, 772, 1951; COD 1541130). The relaxed volume is 3.4% smaller. In the measured cell, the relaxed fractional coordinates put every atom within 0.15 Å of its measured place."], "notes_on_the_results": {"notes": ["Relaxed Ti₅Si₃: space group P6_3/mcm, 16 atoms in the primitive cell, 15.04 Å³ per atom, 4.46 g/cm³", "Neighbours: Ti1 has 8 Ti (2 at 2.53 and 6 at 3.10 Å) and 6 Si at 2.61 Å. Ti2 has 5 Si (2 at 2.55, 1 at 2.65 and 2 at 2.75 Å) and 10 Ti (4 at 3.10, 4 at 3.14 and 2 at 3.20 Å). Si has 9 Ti at 2.55 to 2.75 Å. The shortest Si–Si distance is 2.99 Å.", "Formation energy: −0.829 eV per atom, from ω-Ti (space group P6/mmm; PBEsol puts this form 14 meV per atom lower than hcp Ti) and Si (space group Fd-3m).", "Magnetism: no moments. No lower state came from starting with parallel spins.", "Band gap (PBEsol): none, so it is a metal. The density of states at the Fermi level, averaged over about 0.1 eV, is 0.52 per eV per atom."]}, "run_times": {"this_calculation": ["VASP, PBEsol single point, 4 runs (16 atoms): from 48 s (36 k-points, spin-polarised, light settings) to 93 s (175 k-points, spin-polarised, light settings) on 32 vCPUs, summing to 4.8 min.", "The learned potential PET-OMat, finite-difference Hessian to precondition DFT's relaxation, 2 runs (16 atoms): 9 s each on 4 vCPUs (AMD EPYC).", "VASP, PBEsol relaxation, 2 runs (16 atoms): 2.3 min (96 k-points, 4 steps) and 3.6 min (216 k-points, 3 steps) on 32 vCPUs (AMD EPYC).", "VASP, PBEsol single point with band energies (16 atoms, 216 k-points, bands at 72 k-points): 3.6 min on 32 vCPUs (AMD EPYC).", "Together these used 7.6 vCPU-hours."]}}